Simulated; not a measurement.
{"step": "Si2H6* + F* → SiH3SiH2* + HF*", "face": "tetragonal MoSi₂(112)", "about": "Part of a network of reactions for the thermal atomic layer deposition of MoSi2 on itself. The slab was cut from the crystal at rev-vdW-DF2's lattice (a = 3.215, c = 7.867 Å), and is 8.3 Å thick, with its lowest 57% of atoms held and Si outermost. In rev-vdW-DF2 it had the lowest surface energy of 19 endings of 9 low-index faces that aren't polar, each in its smallest cell, at chemical potentials midway between those of the film's equilibria with its two neighbouring solids. In rev-vdW-DF2's tests of this slab with Cl, CO and an adatom, a finer k-mesh than the energies' moved an energy of adsorption by up to 0.02 eV (1.8%), a wider cell (where the site was the same) by 0.03 eV (2.3%), and more held layers by 0.09 eV (7.4%), where the percentages are of those energies' mean size. Its outer atoms shift off their symmetric places, in patterns that lie within 0.02 eV a cell of one another. The film is taken to be this form of the crystal, though it may grow in another, or be amorphous.", "method": "Plane-wave PAW DFT in our DFT code. rev-vdW-DF2 made the structures and vibrations, from starts that learned potentials proposed, and r²SCAN+rVV10, optB88-vdW and RPBE are single points on those structures. optB88-vdW is close kin to rev-vdW-DF2, so their agreement shows little, and RPBE has no dispersion, so it binds large fragments too weakly. A star marks what is adsorbed. Each fragment is alone in its cell on a clean face, where a film that grows is crowded and rough. Energies are electronic, with no zero-point energy unless they say so. The slab is Mo24Si60, with its lowest 48 atoms held, in a cell of 1.24 nm² by 25 Å, with a dipole correction. Its k-mesh is 2×2 shifted for structures and 3×3 for energies, which are extrapolated from a Gaussian smearing of 0.2 eV. Each energy had a search for lower electronic states. rev-vdW-DF2's also tested for a magnet, and the other methods have spin only where it found one. Wavenumbers are with the slab held still, so by the reduced mass the stretch of a bond to one of its atoms is too low, by up to about half where that atom is much the lighter. Reactants and products are each at their lowest found, and apart, from runs that aren't among those timed here. For a metal complex that any cycle doses, a whole silane, H2, O2, O3 and N2O, that is only among the forms in which it lands from the gas. Atoms count as bonded within 1.22 times the sum of their covalent radii plus 0.1 Å, and hollows of different stacking aren't told apart.", "search": "The learned potential PET-MAD began 18 scans and 40 guesses with the bonds half made, and refined the lowest, which it also tried at 24 other places. Another learned potential climbed from 32 copies of the lowest tops. DFT tried 4 of the lowest paths, and a lower one may exist. Moves between sites and conformers are taken to be faster than the step. One calculator jumped between all these structures, which is the likely cause of any warning on its trajectory's energy.", "known_errors": ["Against 15 barriers of small molecules on Ru, Rh, Ir and NiAl, derived from measurements (three are those of functionals that match molecular beams, one of them RPBE), the mean absolute error was 0.41 eV (46% of the mean size) in rev-vdW-DF2, 0.50 (55%) in r²SCAN+rVV10, 0.35 (39%) in optB88-vdW and 0.16 (18%) in RPBE. On average rev-vdW-DF2 put the 7 from the gas 0.56 eV (77%) too low, the 5 splittings on the surface 0.29 eV (31%) too low and the 3 recombinations 0.28 eV (22%) too high. In rev-vdW-DF2, 29 differences between them of over 0.2 eV (0.87 on average) were 58% off, and 86% had the right sign. So rev-vdW-DF2 missed our pass mark (0.2 eV and 25%, with differences under 50% off and 85% right in sign). RPBE met it. Trends between faces are barely tested. No measured case had a halogen, a precursor or a large ligand, or was on Mo or a silicide.", "A random 162 steps were searched again on PET-MAD alone, about three times as hard and from another seed. In rev-vdW-DF2 its top was over 0.1 eV lower (about 14% of a typical barrier) in 24, and that much higher in 11. Only 10 of the lower ones were converged saddles that lead to the products, and those were at most 0.5 eV lower.", "As a test of the program alone, VASP made r²SCAN+rVV10 single points on the same structures for 1099 steps of smaller fragments without spin. Its barriers differed from our DFT code's by a mean 0.004 eV (0.6% of their mean size), and by at most 0.03."], "outcome": "The top is a saddle that was converged on DFT's forces, with a negative curvature along its mode. DFT relaxations from its two sides gave the structures before and after it. Those could stop at 0.05 eV/Å, so either may be a shelf and no true minimum.", "top_above_the_reactants_eV": {"rev-vdW-DF2": 1.86, "r²SCAN+rVV10": 1.96, "optB88-vdW": 1.98, "RPBE": 2.0, "range": "0.14 eV, 7% of their mean size (0.12 eV without RPBE)"}, "reaction_energy_eV": {"rev-vdW-DF2": 0.82, "r²SCAN+rVV10": 0.87, "optB88-vdW": 0.91, "RPBE": 0.75, "range": "0.16 eV, 19% of their mean size (0.09 eV without RPBE)", "signs": "agree"}, "rates": {"about": "By transition-state theory, at kT/h over the highest in free energy of the top and the two sides, with no tunnelling, diffusion or count of equivalent paths. Where two fragments meet, a constant is per site, and is to be multiplied by both coverages. The adsorbate's atoms vibrate harmonically on a rigid slab, with imaginary modes and those under 50 cm⁻¹ raised to that, which understates the entropy of what is loosely bound.", "°C": [200, 300, 400], "forward": {"rev-vdW-DF2_zero_point_change_to_the_top_eV": -0.1, "rev-vdW-DF2_prefactor_over_the_top_at_300_°C_per_s": "7.8e+11", "log10_rate_constant_per_s": {"rev-vdW-DF2": [-6.8, -3.5, -1.2], "r²SCAN+rVV10": [-7.9, -4.4, -2.0], "optB88-vdW": [-8.1, -4.6, -2.1], "RPBE": [-8.4, -4.8, -2.3], "range": [1.6, 1.3, 1.1], "range_without_RPBE": [1.3, 1.1, 0.9]}}, "backward": {"rev-vdW-DF2_zero_point_change_to_the_top_eV": -0.12, "rev-vdW-DF2_prefactor_over_the_top_at_300_°C_per_s": "1.9e+11", "log10_rate_constant_per_s": {"rev-vdW-DF2": [1.6, 3.3, 4.5], "r²SCAN+rVV10": [1.0, 2.8, 4.0], "optB88-vdW": [1.3, 3.0, 4.2], "RPBE": [-0.7, 1.3, 2.8], "range": [2.3, 2.0, 1.7], "range_without_RPBE": [0.6, 0.5, 0.5]}}}, "in_rev-vdW-DF2": {"apart": {"Si2H6*": "no bond to the slab", "F*": "F to 1 Si", "HF*": "no bond to the slab", "SiH3SiH2*": "Si to 1 Si"}, "along_the_path": {"before": {"eV_against_the_top_on_the_structures_mesh": -1.23, "parting_Si5–H8_Å": 1.5, "forming_H8–F9_Å": 3.81, "bonded": "F to 1 Si"}, "top": {"eV_against_the_top_on_the_structures_mesh": 0.0, "parting_Si5–H8_Å": 1.87, "forming_H8–F9_Å": 1.26, "bonded": "Si to 1 Si; F to 1 Si"}, "after": {"eV_against_the_top_on_the_structures_mesh": -1.03, "parting_Si5–H8_Å": 3.68, "forming_H8–F9_Å": 0.95, "bonded": "Si to 1 Si"}}, "at_the_top": {"bonds_to_the_slab_Å": {"Si5–Si(s)": [2.51], "F9–Si(s)": [1.95]}, "own_bonds_Å": {"Si1–H2": 1.49, "Si1–H3": 1.49, "Si1–H4": 1.5, "Si1–Si5": 2.35, "Si5–H6": 1.5, "Si5–H7": 1.5, "Si5–H8": 1.87, "H8–F9": 1.26}, "bader_charge_e": -0.51, "bader_charges_e": {"Si1": 2.01, "H2": -0.65, "H3": -0.64, "H4": -0.65, "Si5": 1.23, "H6": -0.62, "H7": -0.61, "H8": 0.19, "F9": -0.76}, "work_function_eV": {"clean": 4.58, "with_it": 4.48}, "largest_move_of_a_slab_atom_Å": 0.17, "wavenumbers_cm-1": "1076i 43 54 85 94 127 146 195 273 317 378 419 453 493 587 638 785 844 874 898 912 1021 2092 2106 2133 2147 2151", "structure_Å": "Si1 0.00 0.00 3.11; H2 1.37 0.56 2.90; H3 -0.38 0.15 4.54; H4 -0.97 0.76 2.26; Si5 -0.06 -2.28 2.52; H6 -0.76 -3.11 3.55; H7 1.31 -2.86 2.35; H8 -1.69 -2.30 1.59; F9 -2.91 -1.98 1.61; Si(s) -0.42 -2.53 0.05; Si(s) -3.05 -1.72 -0.31"}}, "notes": ["Si2H6* is taken as it lands from the gas, with no full bond from its Si to the slab. A form with one may be much lower, and may be the one in which it lands on another face."], "run_times": ["a search for a fragment's poses with the learned potential PET-MAD (92 atoms): 175 s on 16 vCPUs (AMD EPYC).", "a search for a step's saddles with the learned potential PET-MAD (93 atoms): 1,531 s on 16 vCPUs (AMD EPYC).", "rev-vdW-DF2 search for a saddle and its ends in our DFT code, with the learned potential PET-MAD choosing the steps, 2 runs (93 atoms): 303 to 756 s each on 16 vCPUs (AMD EPYC).", "rev-vdW-DF2 relaxation of a slab in our DFT code (84 atoms): 23 s on 16 vCPUs (AMD EPYC).", "rev-vdW-DF2 single point on a slab in our DFT code, with a search for lower electronic states, 3 runs (84 to 93 atoms): 16 to 186 s each on 16 vCPUs (AMD EPYC).", "r²SCAN+rVV10 single point on a slab in our DFT code, with a search for lower electronic states, 2 runs (84 to 93 atoms): 91 to 92 s each on 16 vCPUs (AMD EPYC).", "optB88-vdW single point on a slab in our DFT code, with a search for lower electronic states, 2 runs (84 to 93 atoms): 29 to 43 s each on 16 vCPUs (AMD EPYC).", "RPBE single point on a slab in our DFT code, with a search for lower electronic states, 2 runs (84 to 93 atoms): 23 to 41 s each on 16 vCPUs (AMD EPYC).", "searches for saddles and their ends with a learned potential, and not DFT (93 atoms): 22 s on one shared H100.", "rev-vdW-DF2 force constants of an adsorbate by finite differences in our DFT code, 2 runs (93 atoms): 234 to 263 s each on 16 vCPUs (AMD EPYC)."]}